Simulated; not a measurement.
{"formula": "CuRh2O4", "space_group": "I4_1/amd", "property": "vacancy", "of": {"defect": "O vacancy", "charge": 0}, "method": {"name": "r²SCAN supercell, relaxed in a fixed cell", "program": "dft", "known_error": "In 25 pure metals the vacancy's energy was 0.3 eV from the measured one on average and up to 1.1 eV off, and O's in twelve oxides 0.8 eV and up to 1.9; no alloy or metallic compound was checked, and of magnetic compounds only two oxides, whose O vacancies were 0.3 and 0.9 eV too high."}, "notes": ["It is in a ferromagnetic supercell of 84 atoms that repeats every 10.1 Å.", "In the compound the chemical potential of O is at most its element's, and wherever it is lower, the vacancy costs less by as much.", "The remaining notes are on the crystal's structure and ground state.", "A real form can lie above another if it is made at high pressure or temperature. DFT can also misrank two forms, as r²SCAN puts rutile above anatase, and hcp Co above bcc.", "r²SCAN binds monovalent Cu in oxides too weakly against divalent Cu and the metal, by about 0.1 eV for each Cu atom in our test against measurement. So it makes Cu₂O unstable against CuO and Cu, though the real one is stable.", "Without a U, r²SCAN can turn an insulating oxide or halide with moments into a metal.", "r²SCAN can give a metal moments that are too large, or that the real one lacks, and can choose the wrong order."], "caution": "The crystal's structure or ground state is in some doubt; see the notes after the results.", "values": {"formation_energy_with_its_atom_put_in_its_element_eV": 2.91, "the_same_with_no_atom_moved_eV": 3.29, "element_as": "O₂ molecules", "change_of_net_moment_muB": 0.0}, "structure": {"origin_choice": 2, "cell": {"a": 6.155, "c": 8.045}, "sites": [["Cu", "4a", 0, 0.75, 0.125], ["Rh", "8d", 0, 0, 0.5], ["O", "16h", 0, 0.0326, 0.2473]], "relaxed_in": "r²SCAN", "starting_structure": "a calculated one from the Materials Project"}, "ground_state": {"method": "r²SCAN", "program": "dft", "energy_above_hull_meV_per_atom": 19, "magnetic_order": "ferromagnetic"}, "notes_on_the_results": {"notes": ["Relaxing moves the nearest atoms: 1 Cu by 0.25 Å outwards; 3 Rh by 0.08 Å inwards.", "A learned potential (PET-OMat) gave DFT its first guess, and found no other low minimum by pushing the atoms around this vacancy. DFT also started from the undistorted crystal, and that gave the form that counts. Also relaxed: the same site from its first guess, 0.17 eV higher (its largest move is Cu's 0.75 Å and its shortest new contact is Cu–Rh at 2.84 Å). That comparison is only on the relaxation's coarser k-points.", "The remaining notes are on the crystal's structure and ground state.", "The crystal's relaxation began in space group Fd-3m with 14 atoms in the primitive cell, and didn't keep that symmetry.", "The crystal lies 19 meV per atom above another structure of this formula, one built by analogy with a form of NaRh₂O₄, in space group Pnma."]}, "run_times": {"this_property": ["The learned potential PET-OMat, relaxations of a supercell with a vacancy (83 atoms, 1 defect position): 61 s on 16 vCPUs (AMD EPYC).", "r²SCAN relaxation in a fixed cell, 3 runs (3×3×3 k-mesh, spin-polarised): from 2.1 min (84 atoms, 4 steps) to 8.9 min (83 atoms, 7 steps) on 16 vCPUs, summing to 14 min.", "r²SCAN single point, 4 runs (spin-polarised): from 21 s (14 atoms, 1,152 k-points) to 5.9 min (83 atoms, 192 k-points) on 16 vCPUs, summing to 9.5 min.", "r²SCAN single point (14 atoms, 162 k-points, spin-polarised): 45 s on 4 vCPUs (Intel Xeon).", "Together these used 6.5 vCPU-hours.", "Its runs, timed or not, include those on the perfect crystal, but not any shared ones behind its element's energy."]}}